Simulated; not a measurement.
{"formula": "Ca2Ru2SnSi", "space_group": "P4mm", "property": "Bader charges", "method": {"name": "r²SCAN, with Bader's analysis of the density", "program": "our DFT code", "known_error": "In our tests on over 100 crystals, our DFT code's and VASP's mean charges of an element differed by 0.01 e in the median, and by about 0.3 e at most, in perchlorates, where our DFT code's match a calculation with all the electrons."}, "notes": ["A Bader charge is not an oxidation state: in a salt it's usually smaller, and in an alloy it also counts how the atoms share the space.", "Our own script averages the atoms' charges, and gives any maximum of the density on a bond between two like atoms of a non-metal or metalloid to those atoms.", "Electrons between the atoms, as in an electride, count as an atom's unless the density has a maximum there.", "The values leave out spin–orbit coupling."], "values": {"mean_charges_e": {"Ca": 1.36, "Ru": -0.98, "Sn": -0.59, "Si": -0.17}, "mean_basin_volumes_Å3": {"Ca": 15.4, "Ru": 21.6, "Sn": 33.2, "Si": 24.7}}, "structure": {"cell": {"a": 4.389, "c": 6.844}, "sites": [["Ca", "1a", 0, 0, 0], ["Ca", "1b", 0.5, 0.5, 0.3836], ["Ru", "2c", 0.5, 0, 0.7084], ["Sn", "1a", 0, 0, 0.4899], ["Si", "1b", 0.5, 0.5, 0.8489]], "relaxed_in": "r²SCAN", "starting_structure": "a calculated one from the Open Quantum Materials Database"}, "ground_state": {"method": "r²SCAN", "program": "our DFT code", "energy_above_hull_meV_per_atom": 70, "magnetic_order": "none"}, "run_times": {"this_property": ["Our DFT code, r²SCAN single point with Bader charges (6 atoms, 640 k-points): 26 s on 4 vCPUs (AMD EPYC)."]}}